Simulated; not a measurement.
{"formula": "In0.896Ga0.104Se", "space_group": "R3m", "property": "random alloy", "of": {"alloy": "In1-xGaxSe", "x": 0.104}, "method": {"name": "r²SCAN+rVV10 on a special quasirandom cell of 96 atoms, at 0 K and without the entropy of mixing; the gap is HSE06's without spin–orbit coupling, self-consistent on one k-point, plus what a dense mesh adds in the end members, and with degenerate band edges averaged", "program": "The DFT code, and icet 4.0 for the arrangement", "known_error": "In our tests on 150 semiconductors to which it gave 1 to 4 eV, HSE06 missed the measured gap by 0.3 eV on average, and was up to about 1 eV too narrow in ionic ones; in 15 alloys, mostly of tetrahedral semiconductors, its bowing was 0.2 eV off on average."}, "notes": ["The gap with spin–orbit coupling is HSE06's, less the 0.02 eV that the coupling takes from the end members' gaps in r²SCAN+rVV10, in proportion.", "The distances are means over each shared site's 4 nearest atoms.", "Ga is spread evenly over 2 kinds of site, though real atoms may prefer one.", "The formation energy is relative to fcc In, α-Ga and trigonal Se.", "Our list of phases has no other structure of this formula, so none was compared.", "Coordinates of k are in the reciprocal axes of the conventional cell."], "structure": {"cell": {"a": 3.99, "c": 25.148}, "sites": [[{"In": 0.896, "Ga": 0.104}, "3a", 0, 0, 0], [{"In": 0.896, "Ga": 0.104}, "3a", 0, 0, 0.1094], ["Se", "3a", 0, 0, 0.2832], ["Se", "3a", 0, 0, 0.4924]], "relaxed_in": "r²SCAN+rVV10", "starting_structure": "one between the relaxed InSe and GaSe, both begun in the structure of InSe, which is a calculated one from the Materials Project"}, "values": {"band_gap_eV": 1.19, "band_gap_with_spin_orbit_eV": 1.17, "gap_type": "direct", "valence_top_at": "zone-boundary point k = (0, 0, 1.5)", "conduction_bottom_at": "zone-boundary point k = (0, 0, 1.5)", "bowing_at_this_x_eV": 0.29, "end_members_gaps_in_this_structure_eV": {"InSe": 1.15, "GaSe": 1.85}, "mixing_energy_meV_per_atom": 4.3, "interaction_parameter_eV_per_shared_site": 0.092, "formation_energy_eV_per_atom": -0.652, "density_g_per_cm3": 5.43, "volume_Å3_per_atom": 28.89, "volume_above_vegards_law_percent": 0.0, "mean_nearest_neighbour_distances_Å": {"In–In": 2.78, "In–Ga": 2.63, "In–Se": 2.64, "Ga–Se": 2.47}}, "ground_state": {"method": "r²SCAN+rVV10", "program": "dft", "energy_above_hull_meV_per_atom": 4}, "notes_on_the_results": {"notes": ["The structure is the supercell's average, in InSe's symmetry, and the atoms lie up to 0.23 Å from its sites. A learned potential took the relaxation's first steps, and DFT finished it."]}, "run_times": {"this_property": ["r²SCAN+rVV10 single point, 5 runs (4 atoms): from 8 s (192 k-points) to 13 s (100 k-points, spin-polarised) on 4 vCPUs (AMD EPYC), summing to 52 s.", "r²SCAN+rVV10 relaxation, 6 runs (4 atoms): from 12 s (64 k-points, 4 steps) to 43 s (392 k-points, 5 steps) on 4 vCPUs (AMD EPYC), summing to 2.4 min.", "r²SCAN+rVV10 relaxation (96 atoms, 2×2×2 k-mesh, 5 steps): 44 min on 16 vCPUs (AMD EPYC).", "r²SCAN+rVV10 single point with band energies, 7 runs (4 atoms): from 4 s (100 k-points, bands at 12 k-points) to 13 s (242 k-points, bands at 150 k-points) on 4 vCPUs (AMD EPYC), summing to 48 s.", "r²SCAN+rVV10 single point with band energies (96 atoms, 1 k-point, bands at 1 k-point): 4.2 min on 16 vCPUs (AMD EPYC).", "The learned potential PET-MAD, first guess at the structure, which DFT may not use (4 atoms): 14 s on 4 vCPUs (Intel Xeon).", "The learned potential PET-MAD, relaxations of the shaken end members, with the choice of their supercell (96 atoms): 62 s on 4 vCPUs (Intel Xeon).", "HSE06 single point with band energies, 4 runs (4 atoms, bands at 3 k-points): from 18 s (24 k-points) to 71 s (196 k-points) on 16 vCPUs (AMD EPYC), summing to 2.9 min.", "icet and the learned potential PET-MAD, search for a special quasirandom structure, and its relaxation to start DFT from (96 atoms): 34 s on 4 vCPUs (Intel Xeon).", "r²SCAN+rVV10+SOC single point with band energies, 2 runs (4 atoms, 24 k-points, bands at 3 k-points): 14 to 17 s each on 4 vCPUs (AMD EPYC).", "HSE06 single point with unfolded bands (96 atoms, 1 k-point, bands at 1 k-point): 50 min on 32 vCPUs (Intel Xeon).", "Together these used 41 vCPU-hours.", "Its runs, timed or not, include those on its pure end members."]}}